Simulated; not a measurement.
{"formula": "LiBeP", "space_group": "P4/nmm", "property": "lattice thermal conductivity", "of": {"temperature_K": 300}, "method": {"name": "the phonons' Boltzmann equation with three-phonon, four-phonon and isotope scattering, and wave-like tunnelling between branches, on forces from r²SCAN", "program": "The DFT code, phono3py 4.13 and FourPhonon 1.3, with our own scripts for the force constants", "known_error": "In our test of r²SCAN near 300 K on 44 crystals that are bonded in three dimensions, it lay typically 13% above single crystals' measured values and 50% above polycrystals', and one in ten was off by a factor of 2."}, "notes": ["The conductivity is a mean over directions, for the perfect lattice as it is at 0 K, whether or not that survives to this temperature.", "The force constants were fitted to the forces in 108 randomly displaced supercells, with Born charges found by perturbation theory with r²SCAN.", "The strongest bonds set the cubic forces' share, which says little of a loosely held atom.", "The carriers' medians are weighted by the heat that each mode carries, and that of the free path needn't be the product of the other two. These medians follow whichever modes still carry the heat, so more scattering can raise them.", "The carriers' speed along a direction is only its part that way, and the figures that name no direction are of the mean.", "Branches are counted from the lowest at each wavevector.", "The phonons' mesh has 2,025 wavevectors, and a listed mode's share of the heat is that of all its equivalent wavevectors together. The modes nearest Γ also stand for the longer waves that the mesh misses, so their shares, and those of the lowest frequencies, depend on the mesh.", "Tunnelling between branches is in the conductivity, and is left out of the shares of the heat and of the medians.", "The grains' walls are taken to scatter every phonon. The values by axis within one grain have the bulk crystal's tunnelling.", "Wavevectors q are in the reciprocal axes of the conventional cell.", "The remaining notes are on the crystal's structure and ground state.", "The gap in r²SCAN is typically 20 to 30% too narrow, by our tests."], "structure": {"origin_choice": 2, "cell": {"a": 3.608, "c": 6.003}, "sites": [["Li", "2c", 0.25, 0.25, 0.3535], ["Be", "2a", 0.75, 0.25, 0], ["P", "2c", 0.25, 0.25, 0.783]], "relaxed_in": "r²SCAN", "starting_structure": "a measured one from the Crystallography Open Database"}, "values": {"conductivity_W_per_m_K": 8.9, "conductivity_by_axis_W_per_m_K": {"a": 11, "b": 11, "c": 5.0}, "isotopically_pure_conductivity_W_per_m_K": 9.1, "conductivity_in_100_nm_grains_W_per_m_K": 7.1, "conductivity_by_axis_within_one_100_nm_grain_W_per_m_K": {"a": 8.9, "b": 8.9, "c": 3.6}, "frequency_below_which_heat_is_carried_in_100_nm_grains_cm-1": {"50%": 162, "90%": 295}, "percent_of_heat_by_the_lowest_three_branches_in_100_nm_grains": 79, "lattice_thermal_diffusivity_mm2_per_s": 3.5, "isochoric_heat_capacity_MJ_per_m3_K": 2.55, "heat_carriers": {"median_free_path_nm": 13, "median_speed_km_per_s": 4.5, "median_lifetime_ps": 3.2, "percent_of_heat_capacity_that_carries_half_the_heat": 3.1}, "heat_carriers_along_the_best_direction": {"median_speed_km_per_s": 3.5, "median_lifetime_ps": 3.0, "percent_of_heat_capacity_that_carries_half_the_heat": 2.0}, "heat_carriers_along_the_worst_direction": {"median_speed_km_per_s": 3.3, "median_lifetime_ps": 4.2, "percent_of_heat_capacity_that_carries_half_the_heat": 0.42}, "frequency_below_which_heat_is_carried_cm-1": {"50%": 146, "90%": 260}, "percent_of_heat_by_frequency_cm-1": {"0 to 50": 9, "50 to 100": 22, "100 to 150": 21, "150 to 200": 27, "200 to 250": 10, "250 to 300": 3, "300 to 350": 3, "over 350": 5}, "percent_of_heat_by_branch": {"1": 21, "2": 30, "3": 31, "4": 4, "5": 2, "6": 1, "7 to 18": 10}, "modes_that_carry_the_most_heat": [{"branch": 3, "at": "q = (1/15, 0, 0)", "equivalent_wavevectors": 4, "frequency_cm-1": 57, "speed_km_per_s": 9.1, "lifetime_ps": 19, "percent_of_heat": 3.5}, {"branch": 2, "at": "q = (1/15, 0, 1/9)", "equivalent_wavevectors": 8, "frequency_cm-1": 48, "speed_km_per_s": 5.3, "lifetime_ps": 25, "percent_of_heat": 2.7}, {"branch": 3, "at": "q = (1/15, 0, 1/9)", "equivalent_wavevectors": 8, "frequency_cm-1": 69, "speed_km_per_s": 8.1, "lifetime_ps": 8.5, "percent_of_heat": 2.1}, {"branch": 3, "at": "q = (0, 0, 1/9)", "equivalent_wavevectors": 2, "frequency_cm-1": 47, "speed_km_per_s": 7.5, "lifetime_ps": 28, "percent_of_heat": 1.8}, {"branch": 2, "at": "q = (1/15, 1/15, 0)", "equivalent_wavevectors": 4, "frequency_cm-1": 54, "speed_km_per_s": 6.0, "lifetime_ps": 23, "percent_of_heat": 1.6}, {"branch": 2, "at": "q = (1/15, 0, 0)", "equivalent_wavevectors": 4, "frequency_cm-1": 29, "speed_km_per_s": 4.7, "lifetime_ps": 30, "percent_of_heat": 1.5}, {"branch": 2, "at": "q = (1/15, 1/15, 1/9)", "equivalent_wavevectors": 8, "frequency_cm-1": 61, "speed_km_per_s": 5.8, "lifetime_ps": 12, "percent_of_heat": 1.4}, {"branch": 3, "at": "q = (2/15, 1/15, 1/9)", "equivalent_wavevectors": 16, "frequency_cm-1": 120, "speed_km_per_s": 7.9, "lifetime_ps": 3.4, "percent_of_heat": 1.2}], "heat_capacity_weighted_anharmonic_linewidth_percent_of_frequency": 2.0, "cubic_forces_at_classical_thermal_displacements_percent_of_harmonic": 19, "four_phonon_percent_of_heat_carrying_phonons_scattering": 15, "tunnelling_percent_of_conductivity": 3}, "ground_state": {"method": "r²SCAN", "program": "dft", "energy_above_hull_meV_per_atom": 0, "magnetic_order": "none"}, "notes_on_the_results": {"notes": ["The conductivity would be 24% higher without four-phonon scattering, and 1% lower in the relaxation-time approximation.", "Our own correction for the longest sound waves, which phono3py's mesh samples poorly, gives 7% of the conductivity.", "Tunnelling isn't calculated again for the mean values without four-phonon scattering, with one isotope of each element and in grains, but is held at 0.28 W/(m K).", "By the fitted force constants, the lowest optical mode at Γ is 206 cm⁻¹, moving the atoms mostly perpendicular to c, with 64% of its kinetic energy on P and 31% on Li; and the lowest mode of the waves that double the cell, at Z, is 92 cm⁻¹, moving the atoms mostly perpendicular to c, with 72% of its kinetic energy on P and 24% on Be.", "A separate calculation of its harmonic spectrum, by frozen waves, found no imaginary mode at its own wavevectors."]}, "run_times": {"this_property": ["Drawing of randomly displaced supercells: 2 s on 4 vCPUs (Intel Xeon).", "r²SCAN single point, 108 runs: from 6 s (18 atoms, 30 k-points) to 16 s (30 atoms, 24 k-points) on 4 vCPUs (AMD EPYC), summing to 18 min.", "r²SCAN single point, 4 runs (30 atoms): from 6 s (25 k-points) to 11 s (56 k-points) on 16 vCPUs (AMD EPYC), summing to 34 s.", "r²SCAN DFPT permittivity and Born charges with their ground state (6 atoms, 192 k-points, 1,152-point k-mesh for the density and further k-points of its own for the field's response): 75 s on 4 vCPUs (AMD EPYC 7R43).", "phono3py and FourPhonon, phonon Boltzmann transport with three-phonon scattering and randomly sampled four-phonon processes, after a fit of force constants to given forces (6 atoms, 2,025 three-phonon q-points): 3.0 min on 16 vCPUs (AMD EPYC).", "Together these used 2.2 vCPU-hours."]}}